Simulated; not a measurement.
{"formula": "BaSr5In6", "space_group": "Cmmm", "property": "relaxed structure and formation energy", "method": {"name": "r²SCAN", "program": "dft", "known_error": "On alloys and other crystals with few anions or none in our tests, it missed measured formation enthalpies by 0.05 eV per atom and volumes by 1.5% on average. Its competing phases and elements may have used any of our builds. Put on one zero, their energies agreed within 0.13 meV per atom in nine of ten, but about one magnetic run in fifty ended in another state."}, "notes": ["A learned potential took the relaxation's first steps, and DFT finished it. No distortion of lower symmetry was looked for, except any that an order of spins or orbitals brings, so the crystal may be unstable against one.", "The hull is built from a list of measured and predicted phases of these elements, in the same method. Most of those were relaxed by a learned potential and then loosely by DFT, which in a few left the potential's cell as it was.", "The states at the Fermi level are averaged over about 0.1 eV.", "A label such as Sr1 counts that element's sites, in the structure's order.", "The formation energy is relative to bcc Ba, fcc Sr (ferromagnetic in r²SCAN, unlike the real metal; the moments lower that metal by about 8 meV per Sr atom) and tetragonal In.", "Our list of phases has no other structure of this formula, so none was compared."], "values": {"formation_energy_eV_per_atom": -0.536, "energy_above_hull_meV_per_atom": 31, "cohesive_energy_eV_per_atom": 2.65, "band_gap_eV": 0.0, "states_at_fermi_level_per_eV_per_atom": 0.5, "unenhanced_sommerfeld_coefficient_mJ_per_K2_per_mol_of_atoms": 1.18, "density_g_per_cm3": 5.11, "volume_Å3_per_atom": 34.27, "magnetic_order": "none", "dimensions_of_bonding": 3, "is_polar": false, "nearest_neighbours_Å": {"Sr–In": 3.44, "Ba–In": 3.62}, "neighbours": {"Ba": "8 In (4 at 3.62 and 4 at 3.66 Å) and 6 Sr (2 at 4.07 and 4 at 4.11 Å)", "Sr1": "8 In (4 at 3.47 and 4 at 3.54 Å), 2 Ba at 4.07 Å and 4 Sr at 4.07 Å", "Sr2": "8 In (2 at 3.55, 4 at 3.60 and 2 at 3.63 Å), 4 Sr (2 at 4.07 and 2 at 4.09 Å) and 2 Ba at 4.11 Å", "Sr3": "8 In (2 at 3.44, 2 at 3.47 and 4 at 3.49 Å) and 6 Sr (4 at 4.07 and 2 at 4.16 Å)", "In1": "6 Sr (2 at 3.44, 2 at 3.47 and 2 at 3.63 Å) and 2 Ba at 3.62 Å", "In2": "7 Sr at 3.47 to 3.60 Å and 1 Ba at 3.66 Å"}, "shortest_distances_of_other_pairs_Å": {"In–In": 3.82}, "lowest_mixture_of_other_formulas": [{"formula": "SrIn", "space_group": "Fdd2", "share_of_atoms": 0.833, "formation_energy_eV_per_atom": -0.564, "structure_is_from": "the Materials Project"}, {"formula": "BaIn", "space_group": "Cmcm", "share_of_atoms": 0.167, "formation_energy_eV_per_atom": -0.579, "structure_is_from": "the Materials Project"}], "energy_above_that_mixture_meV_per_atom": 31}, "structure": {"cell": {"a": 5.797, "b": 17.417, "c": 8.145}, "sites": [["Ba", "2a", 0, 0, 0], ["Sr", "2d", 0, 0, 0.5], ["Sr", "4i", 0, 0.3329, 0], ["Sr", "4j", 0, 0.3356, 0.5], ["In", "4l", 0, 0.5, 0.2655], ["In", "8n", 0, 0.1703, 0.2628]], "relaxed_in": "r²SCAN", "before_relaxation": {"source": "a calculated one from the Alexandria database", "space_group": "Cmmm", "cell": {"a": 5.785, "b": 17.426, "c": 8.253}, "sites": [["Ba", "2a", 0, 0, 0], ["Sr", "2d", 0, 0, 0.5], ["Sr", "4i", 0, 0.3326, 0], ["Sr", "4j", 0, 0.3353, 0.5], ["In", "4l", 0, 0.5, 0.2638], ["In", "8n", 0, 0.1701, 0.2617]]}}, "notes_on_the_results": {"notes": ["The relaxed crystal is itself among the listed phases, one from Alexandria.", "No moments survive from a start with parallel spins."]}, "run_times": {"relaxation_and_ground_state": ["The learned potential PET-MAD, first guess at the structure, which DFT may not use (12 atoms): 13 s on 4 vCPUs (AMD EPYC).", "r²SCAN single point, 3 runs (12 atoms): from 12 s (72 k-points, light settings) to 36 s (24 k-points, spin-polarised) on 4 vCPUs (AMD EPYC), summing to 76 s.", "r²SCAN single point (12 atoms, 216 k-points): 11 s on 16 vCPUs (AMD EPYC).", "r²SCAN relaxation, 2 runs (12 atoms, 4 steps): 13 s (120 k-points) and 16 s (216 k-points) on 16 vCPUs (AMD EPYC).", "r²SCAN single point with band energies (12 atoms, 144 k-points, bands at 118 k-points): 21 s on 16 vCPUs (AMD EPYC).", "Together these used 22 vCPU-minutes."]}}